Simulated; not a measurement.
{"formula": "CoCrO4", "space_group": "Pnma", "property": "altermagnetism and spin splitting", "method": {"name": "r²SCAN+U (U = 2.3 eV on Co and 1 eV on Cr)", "program": "dft", "known_error": "Its classing of a given order agreed with a second analysis for all 137 antiferromagnets in our tests, and r²SCAN overstated the largest splitting by 40% in the one metal that we set against photoemission (Yang et al., arXiv:2405.12575)."}, "notes": ["In the calculated order, spins are opposed in all of the Co–Co pairs at 3.91 Å and in none at 4.90 Å. The real crystal's pattern can be another.", "The remaining notes are on the crystal's structure and ground state.", "In our tests on oxides, the gap in r²SCAN with a U missed measured ones by 0.5 eV on average, and was about as often too wide as too narrow.", "r²SCAN+U can choose the wrong magnetic order, or give one to a crystal that really has none."], "structure": {"cell": {"a": 10.203, "b": 5.98, "c": 4.904}, "sites": [["Co", "4c", 0.2227, 0.25, 0.0653], ["Cr", "4c", 0.4088, 0.25, 0.6271], ["O", "4c", 0.0668, 0.25, 0.8202], ["O", "4c", 0.384, 0.25, 0.3023], ["O", "8d", 0.1651, 0.5297, 0.2697]], "relaxed_in": "r²SCAN+U (U = 2.3 eV on Co and 1 eV on Cr)", "starting_structure": "a calculated one from the Materials Project"}, "values": {"is_altermagnet": true, "largest_spin_moment_within_a_sphere_μB": 2.54, "wave_type": "d", "mean_splitting_in_the_top_1_eV_of_filled_states_eV": 0.025, "mean_splitting_in_the_bottom_1_eV_of_empty_states_eV": 0.009, "largest_splitting_in_those_filled_states_eV": 0.152, "is_clearly_below_other_sorts_of_order": true, "best_other_order_less_best_altermagnet_meV_per_magnetic_atom": 1.0}, "ground_state": {"method": "r²SCAN+U", "program": "dft", "energy_above_hull_meV_per_atom": 63, "magnetic_order": "antiferromagnetic"}, "notes_on_the_results": {"notes": ["It is an altermagnet, of d-wave type. No translation or inversion takes one spin's atoms to the other's, but a twofold screw rotation does. So the two spins' bands are split, with a sign that changes across two surfaces through Γ. Of the orders that were searched, the best that isn't an altermagnet lies 2 meV per Co higher. That compares the best order of each sort on the structure and k-points of the search's rougher runs, and so leaves out what each gains by relaxing. An order that alternates from cell to cell is no altermagnet. For each of the 7 distinct ways to double the cell, the one that is most like this order was also run, with no atom moved from this order's own relaxed structure. The lowest of those, which alternates across the (100) planes, lies 1 meV per Co higher. The energy that is given for the best other order counts the lowest of the doubled cells too.", "The splittings leave out spin–orbit coupling, and are between each band and the same band of the other spin at its k-point. A mean splitting is over a mesh of 251 k-points that is skewed to keep off the planes where symmetry allows no splitting. The largest splitting found in the top 1 eV of the filled states is 0.15 eV, between −0.91 and −0.75 eV from the valence top, at a point near k = (0.19, 0.36, 0.33). Bands are paired in order of energy, which understates a splitting where they cross. Here k is in the reciprocal axes of the conventional cell.", "The remaining notes are on the crystal's structure and ground state.", "The crystal lies 63 meV per atom above another structure of this formula, a measured one (COD 1008104) in space group Cmcm."]}, "run_times": {"this_property": ["r²SCAN+U single point with band energies (24 atoms, 140 k-points, bands at 125 k-points, spin-polarised): 50 s on 16 vCPUs (Intel Xeon).", "r²SCAN+U single point, 8 runs (spin-polarised): from 14 s to 75 s (both of those: 48 atoms, 32 k-points) on 16 vCPUs, summing to 5.3 min.", "Together these used 99 vCPU-minutes."]}}